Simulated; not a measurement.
{"formula": "Fr2RbCoF6", "space_group": "Immm", "property": "magnetic ground state among collinear orders", "method": {"name": "r²SCAN+U (U = 2.3 eV on Co)", "program": "dft", "known_error": "On oxides and halides with a U in our tests, it told rightly whether a magnet has a net moment or is an antiferromagnet in 158 of 184, missed measured ordered moments by 0.3 μB on average, and gave an order to 10 of 11 that really have none."}, "notes": ["The moments are spins alone, and a site's is that within a sphere whose radius is about 0.4 of its atom's shortest bond.", "A label such as F2 counts that element's sites, in the structure's order.", "The values with spin–orbit coupling rest on a further run, with no atom moved and the spins started along c. All the others leave it out.", "Nearly all the compounds of Fr from which the hull is built are copies of like elements' compounds, so a missing competing phase is likelier than usual.", "In our tests on five chlorides and bromides, the gap in r²SCAN with a U was up to 1.5 eV too narrow. We have tested no fluoride, whose gap may be several eV too narrow.", "With a U, an order of the d orbitals can distort a crystal far more than it really does."], "caution": "Some of these results are doubtful; see the notes after them.", "structure": {"cell": {"a": 6.514, "b": 6.555, "c": 9.312}, "sites": [["Fr", "4i", 0, 0, 0.2507], ["Rb", "2b", 0, 0.5, 0.5], ["Co", "2d", 0.5, 0, 0.5], ["F", "4j", 0.5, 0, 0.2901], ["F", "8n", 0.2049, 0.2902, 0]], "relaxed_in": "r²SCAN+U (U = 2.3 eV on Co)", "starting_structure": "a guess, made by putting other elements into another crystal's structure, with its cell estimated from like compounds, by learned potentials and a fit to DFT's volumes"}, "values": {"magnetic_order": "antiferromagnetic", "kind_of_order_is_decided_in_this_method": false, "net_moment_μB_per_formula_unit": 0.0, "site_moments_μB": {"Co": [3.16, -3.16], "F2": [0.11, -0.11], "F1": [0.09, -0.09]}, "with_spin_orbit": {"sizes_of_spin_moments_μB": {"Co": 3.16}}, "without_it_on_the_same_k_points": {"sizes_of_spin_moments_μB": {"Co": 3.16}}, "list_of_orders": [{"order": "the ground state's order (spins opposed in none of the Co–Co pairs at 6.51 Å and 3/5 at 6.56 Å)", "energy_meV_per_magnetic_atom": -0.4}, {"order": "spins opposed in all of the Co–Co pairs at 6.51 Å and 2/5 at 6.56 Å", "energy_meV_per_magnetic_atom": -0.4}, {"order": "spins opposed in all of the Co–Co pairs at 6.51 Å and 3/5 at 6.56 Å", "energy_meV_per_magnetic_atom": -0.1}, {"order": "parallel spins", "energy_meV_per_magnetic_atom": 0}]}, "ground_state": {"method": "r²SCAN+U", "program": "dft", "energy_above_hull_meV_per_atom": 0}, "notes_on_the_results": {"notes": ["By their coarse meshes of k-points, the list's energies can be several meV off.", "The lowest orders that were compared lie within 1 meV per magnetic atom of each other, so in this method the crystal would order only below about 10 K, if at all, unless other pairs of spins couple more strongly.", "The crystal's structure is within 0.1 Å of space group Fm-3m.", "The crystal's relaxation began in space group Fm-3m with 10 atoms in the primitive cell, and didn't keep that symmetry.", "The magnetic order is undecided, since the lowest states are too close to rank with confidence. One of them has a net moment of 4.0 μB per formula unit, and the values are for another. Spins are parallel out to 6.51 Å, and opposed in 3/5 of the Co–Co pairs at 6.56 Å and in all at 9.24 Å. The spins form alternating (011) layers, 5.4 Å apart. In the usual cubic axes of the undistorted crystal, they are (111) layers. With its spins parallel, the net moment is 4.00 μB per formula unit, which counts the spin outside the spheres too.", "This is the lowest state found from six collinear starts. The list's distances and energies, per Co, are from rougher runs with fewer k-points, on the structure relaxed from parallel spins. With the full k-points, and relaxed only where that promised a gain, this state lies 0.4 meV per Co below parallel spins. Relaxing this order promised next to no gain, so its structure is the one to which the parallel start relaxed. In the rougher runs, an opposed order at −0.1 meV per Co has a gap in r²SCAN+U that is 0.11 eV wider than parallel spins'. The list leaves out further states, from +0.3 up.", "The electrons with a U may settle in several states, and this is the lowest that a search found in this cell. The orbitals with a U have less symmetry than the starting structure, and the atoms were free to follow. A run that starts from free atoms' orbitals, with high parallel spins, ends instead in a metal. Before DFT's relaxation, which may have begun from a structure that a learned potential had relaxed, that lies 97 meV per atom above the lowest state that a search of the orbitals finds."]}}